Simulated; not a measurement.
{"series": "on several surfaces: first Al(OMe)₃ monomer binds at X–H and loses OMe as MeOH; and in this step H₂O replaces the grafted group's OMe with OH, releasing MeOH", "what_changes": "the surface", "about": "These values are gathered from the members' own records, and the series may have further members that aren't given here. A pair of members is compared in the methods that have both. The methods disagree on it if two put it in opposite orders, each by more than any stated margin, and it's otherwise too close to tell if one is within that margin. Signs are counted likewise. A percentage is null where the mean size is within the margin. Agreement between methods doesn't show that they're right.", "quantities": [{"quantity": "the barrier from the lowest earlier minimum on the surface to the saddle, in eV", "methods_and_checks": [{"for": ["hydroxylated α-Al₂O₃(0001), with 15.3 bridging OH per nm²"], "about": "Plane-wave PAW DFT on slabs in VASP 6.6.1, with no zero-point terms. A learned potential proposed the structures, r²SCAN+rVV10 converged them, and any other method is a single point on those. This sort of step missed our check against measurements. Against 4 measured apparent activation energies, of silanes with silica's OH and of water with Al–CH₃, with zero-point terms added, r²SCAN+rVV10 was off by 0.27 eV on average (31% of their mean size), and too low in 2. On the same structures the error was 0.26 eV (30%) in HSE06-D3(BJ), 0.28 eV (33%) in rev-vdW-DF2, 0.48 eV (56%) in RPBE. Of 5 differences over 0.3 eV between those cases, r²SCAN+rVV10 had the right sign in 3, and was off by 0.45 eV (55%) on average. One reference was measured in supercritical CO₂, and one is our slope through two measured rates. No barrier of a metal precursor, or on a nitride, was checked. As a rough test of energies, one molecule's ligand exchanges in r²SCAN+rVV10 released this share of a whole cycle's measured heat, which includes the film's condensation: 72% for Al₂O₃. These checks, and any counts of repeated searches, are from calculations in our DFT code, another code. On our DFT code's structures for 81 cases, VASP's barriers and energies differed from that code's by a mean 0.016 eV in r²SCAN+rVV10 (1.4% of their mean size), by 0.009 eV or less in HSE06-D3(BJ) and RPBE (under 1%), and by 0.031 eV in rev-vdW-DF2 (3%). In the 38 quickest of 64 cases that were repeated whole, r²SCAN+rVV10's values differed by a median 0.013 eV (1%). But three of those searches ended with another path or site, and had values up to fourfold, or 1.5 eV, apart. RPBE has no dispersion term, so can put a state that dispersion binds, as it does a large adsorbed molecule, far too high. The methods' agreement is therefore also counted without it."}, {"for": ["α-cristobalite SiO₂(101) with 4.9 single silanols per nm²"], "about": "Plane-wave PAW DFT on slabs in VASP 6.6.1, with no zero-point terms. A learned potential proposed the structures, r²SCAN+rVV10 converged them, and any other method is a single point on those. This sort of step missed our check against measurements. Against 4 measured apparent activation energies, of silanes with silica's OH and of water with Al–CH₃, with zero-point terms added, r²SCAN+rVV10 was off by 0.27 eV on average (31% of their mean size), and too low in 2. On the same structures the error was 0.26 eV (30%) in HSE06-D3(BJ), 0.28 eV (33%) in rev-vdW-DF2, 0.48 eV (56%) in RPBE. Of 5 differences over 0.3 eV between those cases, r²SCAN+rVV10 had the right sign in 3, and was off by 0.45 eV (55%) on average. One reference was measured in supercritical CO₂, and one is our slope through two measured rates. No barrier of a metal precursor, or on a nitride, was checked. As a rough test of energies, one molecule's ligand exchanges in r²SCAN+rVV10 released this share of a whole cycle's measured heat, which includes the film's condensation: 72% for Al₂O₃. These checks, and any counts of repeated searches, are from calculations in our DFT code, another code. On our DFT code's structures for 81 cases, VASP's barriers and energies differed from that code's by a mean 0.016 eV in r²SCAN+rVV10 (1.4% of their mean size), by 0.009 eV or less in HSE06-D3(BJ) and RPBE (under 1%), and by 0.031 eV in rev-vdW-DF2 (3%). In the 38 quickest of 64 cases that were repeated whole, r²SCAN+rVV10's values differed by a median 0.013 eV (1%). But three of those searches ended with another path or site, and had values up to fourfold, or 1.5 eV, apart. RPBE has no dispersion term, so can put a state that dispersion binds, as it does a large adsorbed molecule, far too high. The methods' agreement is therefore also counted without it. A value “on a cluster” is a hybrid's on the slab, corrected to the named method on a cluster that is cut from it, and so isn't independent of that hybrid's."}], "members": [{"member": "hydroxylated α-Al₂O₃(0001), with 15.3 bridging OH per nm²", "r²SCAN+rVV10": 0.39, "HSE06-D3(BJ)": 0.4, "rev-vdW-DF2": 0.37, "RPBE": 0.35}, {"member": "α-cristobalite SiO₂(101) with 4.9 single silanols per nm²", "note": "Its own record lists a doubt. Its largest rise ends at a product far above its lowest.", "r²SCAN+rVV10": 0.36, "CCSD(T) on a cluster": 0.44, "HSE06-D3(BJ)": 0.36, "rev-vdW-DF2": 0.36, "RPBE": 0.24, "ωB97M-V on a cluster": 0.44}], "agreement": {"margin": 0.03, "all methods but RPBE and CCSD(T) on a cluster and ωB97M-V on a cluster": {"on_each_member's_sign": {"agree": 2, "disagree": 0}, "on_each_pair's_order": {"agree": 0, "disagree": 0, "too_close_to_tell": 1}}, "all methods": {"on_each_member's_sign": {"agree": 2, "disagree": 0}, "on_each_pair's_order": {"agree": 0, "disagree": 0, "too_close_to_tell": 1}}, "HSE06-D3(BJ) against r²SCAN+rVV10": {"on_each_member's_sign": {"agree": 2, "disagree": 0}, "on_each_pair's_order": {"agree": 0, "disagree": 0, "too_close_to_tell": 1}, "mean_difference": 0.005, "mean_absolute_difference_as_percent_of_the_mean_size": 1.3, "mean_absolute_difference_in_changes_between_members_as_percent_of_their_mean_size": 33.3}, "rev-vdW-DF2 against r²SCAN+rVV10": {"on_each_member's_sign": {"agree": 2, "disagree": 0}, "on_each_pair's_order": {"agree": 0, "disagree": 0, "too_close_to_tell": 1}, "mean_difference": -0.01, "mean_absolute_difference_as_percent_of_the_mean_size": 2.7, "mean_absolute_difference_in_changes_between_members_as_percent_of_their_mean_size": 66.7}, "RPBE against r²SCAN+rVV10": {"on_each_member's_sign": {"agree": 2, "disagree": 0}, "on_each_pair's_order": {"agree": 0, "disagree": 0, "too_close_to_tell": 1}, "mean_difference": -0.08, "mean_absolute_difference_as_percent_of_the_mean_size": 21.3, "mean_absolute_difference_in_changes_between_members_as_percent_of_their_mean_size": 266.7}}}, {"quantity": "the largest rise on the whole way from the reactants to the products, any desorption included, in eV", "methods_and_checks": [{"for": ["hydroxylated α-Al₂O₃(0001), with 15.3 bridging OH per nm²"], "about": "Plane-wave PAW DFT on slabs in VASP 6.6.1, with no zero-point terms. A learned potential proposed the structures, r²SCAN+rVV10 converged them, and any other method is a single point on those. This sort of step missed our check against measurements. Against 4 measured apparent activation energies, of silanes with silica's OH and of water with Al–CH₃, with zero-point terms added, r²SCAN+rVV10 was off by 0.27 eV on average (31% of their mean size), and too low in 2. On the same structures the error was 0.26 eV (30%) in HSE06-D3(BJ), 0.28 eV (33%) in rev-vdW-DF2, 0.48 eV (56%) in RPBE. Of 5 differences over 0.3 eV between those cases, r²SCAN+rVV10 had the right sign in 3, and was off by 0.45 eV (55%) on average. One reference was measured in supercritical CO₂, and one is our slope through two measured rates. No barrier of a metal precursor, or on a nitride, was checked. As a rough test of energies, one molecule's ligand exchanges in r²SCAN+rVV10 released this share of a whole cycle's measured heat, which includes the film's condensation: 72% for Al₂O₃. These checks, and any counts of repeated searches, are from calculations in our DFT code, another code. On our DFT code's structures for 81 cases, VASP's barriers and energies differed from that code's by a mean 0.016 eV in r²SCAN+rVV10 (1.4% of their mean size), by 0.009 eV or less in HSE06-D3(BJ) and RPBE (under 1%), and by 0.031 eV in rev-vdW-DF2 (3%). In the 38 quickest of 64 cases that were repeated whole, r²SCAN+rVV10's values differed by a median 0.013 eV (1%). But three of those searches ended with another path or site, and had values up to fourfold, or 1.5 eV, apart. RPBE has no dispersion term, so can put a state that dispersion binds, as it does a large adsorbed molecule, far too high. The methods' agreement is therefore also counted without it."}, {"for": ["α-cristobalite SiO₂(101) with 4.9 single silanols per nm²"], "about": "Plane-wave PAW DFT on slabs in VASP 6.6.1, with no zero-point terms. A learned potential proposed the structures, r²SCAN+rVV10 converged them, and any other method is a single point on those. This sort of step missed our check against measurements. Against 4 measured apparent activation energies, of silanes with silica's OH and of water with Al–CH₃, with zero-point terms added, r²SCAN+rVV10 was off by 0.27 eV on average (31% of their mean size), and too low in 2. On the same structures the error was 0.26 eV (30%) in HSE06-D3(BJ), 0.28 eV (33%) in rev-vdW-DF2, 0.48 eV (56%) in RPBE. Of 5 differences over 0.3 eV between those cases, r²SCAN+rVV10 had the right sign in 3, and was off by 0.45 eV (55%) on average. One reference was measured in supercritical CO₂, and one is our slope through two measured rates. No barrier of a metal precursor, or on a nitride, was checked. As a rough test of energies, one molecule's ligand exchanges in r²SCAN+rVV10 released this share of a whole cycle's measured heat, which includes the film's condensation: 72% for Al₂O₃. These checks, and any counts of repeated searches, are from calculations in our DFT code, another code. On our DFT code's structures for 81 cases, VASP's barriers and energies differed from that code's by a mean 0.016 eV in r²SCAN+rVV10 (1.4% of their mean size), by 0.009 eV or less in HSE06-D3(BJ) and RPBE (under 1%), and by 0.031 eV in rev-vdW-DF2 (3%). In the 38 quickest of 64 cases that were repeated whole, r²SCAN+rVV10's values differed by a median 0.013 eV (1%). But three of those searches ended with another path or site, and had values up to fourfold, or 1.5 eV, apart. RPBE has no dispersion term, so can put a state that dispersion binds, as it does a large adsorbed molecule, far too high. The methods' agreement is therefore also counted without it. A value “on a cluster” is a hybrid's on the slab, corrected to the named method on a cluster that is cut from it, and so isn't independent of that hybrid's."}], "members": [{"member": "hydroxylated α-Al₂O₃(0001), with 15.3 bridging OH per nm²", "r²SCAN+rVV10": 0.84, "HSE06-D3(BJ)": 0.7, "rev-vdW-DF2": 0.75, "RPBE": 0.35}, {"member": "α-cristobalite SiO₂(101) with 4.9 single silanols per nm²", "note": "Its own record lists a doubt. Its largest rise ends at a product far above its lowest.", "r²SCAN+rVV10": 2.2, "CCSD(T) on a cluster": 2.03, "HSE06-D3(BJ)": 2.03, "rev-vdW-DF2": 2.04, "RPBE": 1.28, "ωB97M-V on a cluster": 2.03}], "agreement": {"margin": 0.03, "all methods but RPBE and CCSD(T) on a cluster and ωB97M-V on a cluster": {"on_each_member's_sign": {"agree": 2, "disagree": 0}, "on_each_pair's_order": {"agree": 1, "disagree": 0}}, "all methods": {"on_each_member's_sign": {"agree": 2, "disagree": 0}, "on_each_pair's_order": {"agree": 1, "disagree": 0}}, "HSE06-D3(BJ) against r²SCAN+rVV10": {"on_each_member's_sign": {"agree": 2, "disagree": 0}, "on_each_pair's_order": {"agree": 1, "disagree": 0}, "mean_difference": -0.155, "mean_absolute_difference_as_percent_of_the_mean_size": 10.2, "mean_absolute_difference_in_changes_between_members_as_percent_of_their_mean_size": 2.2}, "rev-vdW-DF2 against r²SCAN+rVV10": {"on_each_member's_sign": {"agree": 2, "disagree": 0}, "on_each_pair's_order": {"agree": 1, "disagree": 0}, "mean_difference": -0.125, "mean_absolute_difference_as_percent_of_the_mean_size": 8.2, "mean_absolute_difference_in_changes_between_members_as_percent_of_their_mean_size": 5.1}, "RPBE against r²SCAN+rVV10": {"on_each_member's_sign": {"agree": 2, "disagree": 0}, "on_each_pair's_order": {"agree": 1, "disagree": 0}, "mean_difference": -0.705, "mean_absolute_difference_as_percent_of_the_mean_size": 46.4, "mean_absolute_difference_in_changes_between_members_as_percent_of_their_mean_size": 31.6}}}, {"quantity": "the saddle's energy from the gas, in eV", "methods_and_checks": [{"for": ["hydroxylated α-Al₂O₃(0001), with 15.3 bridging OH per nm²"], "about": "Plane-wave PAW DFT on slabs in VASP 6.6.1, with no zero-point terms. A learned potential proposed the structures, r²SCAN+rVV10 converged them, and any other method is a single point on those. This sort of step missed our check against measurements. Against 4 measured apparent activation energies, of silanes with silica's OH and of water with Al–CH₃, with zero-point terms added, r²SCAN+rVV10 was off by 0.27 eV on average (31% of their mean size), and too low in 2. On the same structures the error was 0.26 eV (30%) in HSE06-D3(BJ), 0.28 eV (33%) in rev-vdW-DF2, 0.48 eV (56%) in RPBE. Of 5 differences over 0.3 eV between those cases, r²SCAN+rVV10 had the right sign in 3, and was off by 0.45 eV (55%) on average. One reference was measured in supercritical CO₂, and one is our slope through two measured rates. No barrier of a metal precursor, or on a nitride, was checked. As a rough test of energies, one molecule's ligand exchanges in r²SCAN+rVV10 released this share of a whole cycle's measured heat, which includes the film's condensation: 72% for Al₂O₃. These checks, and any counts of repeated searches, are from calculations in our DFT code, another code. On our DFT code's structures for 81 cases, VASP's barriers and energies differed from that code's by a mean 0.016 eV in r²SCAN+rVV10 (1.4% of their mean size), by 0.009 eV or less in HSE06-D3(BJ) and RPBE (under 1%), and by 0.031 eV in rev-vdW-DF2 (3%). In the 38 quickest of 64 cases that were repeated whole, r²SCAN+rVV10's values differed by a median 0.013 eV (1%). But three of those searches ended with another path or site, and had values up to fourfold, or 1.5 eV, apart. RPBE has no dispersion term, so can put a state that dispersion binds, as it does a large adsorbed molecule, far too high. The methods' agreement is therefore also counted without it."}, {"for": ["α-cristobalite SiO₂(101) with 4.9 single silanols per nm²"], "about": "Plane-wave PAW DFT on slabs in VASP 6.6.1, with no zero-point terms. A learned potential proposed the structures, r²SCAN+rVV10 converged them, and any other method is a single point on those. This sort of step missed our check against measurements. Against 4 measured apparent activation energies, of silanes with silica's OH and of water with Al–CH₃, with zero-point terms added, r²SCAN+rVV10 was off by 0.27 eV on average (31% of their mean size), and too low in 2. On the same structures the error was 0.26 eV (30%) in HSE06-D3(BJ), 0.28 eV (33%) in rev-vdW-DF2, 0.48 eV (56%) in RPBE. Of 5 differences over 0.3 eV between those cases, r²SCAN+rVV10 had the right sign in 3, and was off by 0.45 eV (55%) on average. One reference was measured in supercritical CO₂, and one is our slope through two measured rates. No barrier of a metal precursor, or on a nitride, was checked. As a rough test of energies, one molecule's ligand exchanges in r²SCAN+rVV10 released this share of a whole cycle's measured heat, which includes the film's condensation: 72% for Al₂O₃. These checks, and any counts of repeated searches, are from calculations in our DFT code, another code. On our DFT code's structures for 81 cases, VASP's barriers and energies differed from that code's by a mean 0.016 eV in r²SCAN+rVV10 (1.4% of their mean size), by 0.009 eV or less in HSE06-D3(BJ) and RPBE (under 1%), and by 0.031 eV in rev-vdW-DF2 (3%). In the 38 quickest of 64 cases that were repeated whole, r²SCAN+rVV10's values differed by a median 0.013 eV (1%). But three of those searches ended with another path or site, and had values up to fourfold, or 1.5 eV, apart. RPBE has no dispersion term, so can put a state that dispersion binds, as it does a large adsorbed molecule, far too high. The methods' agreement is therefore also counted without it. A value “on a cluster” is a hybrid's on the slab, corrected to the named method on a cluster that is cut from it, and so isn't independent of that hybrid's."}], "members": [{"member": "hydroxylated α-Al₂O₃(0001), with 15.3 bridging OH per nm²", "r²SCAN+rVV10": -0.37, "HSE06-D3(BJ)": -0.23, "rev-vdW-DF2": -0.31, "RPBE": 0.25}, {"member": "α-cristobalite SiO₂(101) with 4.9 single silanols per nm²", "note": "Its own record lists a doubt. Its largest rise ends at a product far above its lowest.", "r²SCAN+rVV10": -0.72, "CCSD(T) on a cluster": -0.46, "HSE06-D3(BJ)": -0.62, "rev-vdW-DF2": -0.64, "RPBE": -0.34, "ωB97M-V on a cluster": -0.48}], "agreement": {"margin": 0.03, "all methods but RPBE and CCSD(T) on a cluster and ωB97M-V on a cluster": {"on_each_member's_sign": {"agree": 2, "disagree": 0}, "on_each_pair's_order": {"agree": 1, "disagree": 0}}, "all methods": {"on_each_member's_sign": {"agree": 1, "disagree": 1}, "on_each_pair's_order": {"agree": 1, "disagree": 0}}, "HSE06-D3(BJ) against r²SCAN+rVV10": {"on_each_member's_sign": {"agree": 2, "disagree": 0}, "on_each_pair's_order": {"agree": 1, "disagree": 0}, "mean_difference": 0.12, "mean_absolute_difference_as_percent_of_the_mean_size": 22.0, "mean_absolute_difference_in_changes_between_members_as_percent_of_their_mean_size": 11.4}, "rev-vdW-DF2 against r²SCAN+rVV10": {"on_each_member's_sign": {"agree": 2, "disagree": 0}, "on_each_pair's_order": {"agree": 1, "disagree": 0}, "mean_difference": 0.07, "mean_absolute_difference_as_percent_of_the_mean_size": 12.8, "mean_absolute_difference_in_changes_between_members_as_percent_of_their_mean_size": 5.7}, "RPBE against r²SCAN+rVV10": {"on_each_member's_sign": {"agree": 1, "disagree": 1}, "on_each_pair's_order": {"agree": 1, "disagree": 0}, "mean_difference": 0.5, "mean_absolute_difference_as_percent_of_the_mean_size": 91.7, "mean_absolute_difference_in_changes_between_members_as_percent_of_their_mean_size": 68.6}}}, {"quantity": "the adsorption energy, in eV", "methods_and_checks": [{"for": ["hydroxylated α-Al₂O₃(0001), with 15.3 bridging OH per nm²"], "about": "Plane-wave PAW DFT on slabs in VASP 6.6.1, with no zero-point terms. A learned potential proposed the structures, r²SCAN+rVV10 converged them, and any other method is a single point on those. This sort of step missed our check against measurements. Against 4 measured apparent activation energies, of silanes with silica's OH and of water with Al–CH₃, with zero-point terms added, r²SCAN+rVV10 was off by 0.27 eV on average (31% of their mean size), and too low in 2. On the same structures the error was 0.26 eV (30%) in HSE06-D3(BJ), 0.28 eV (33%) in rev-vdW-DF2, 0.48 eV (56%) in RPBE. Of 5 differences over 0.3 eV between those cases, r²SCAN+rVV10 had the right sign in 3, and was off by 0.45 eV (55%) on average. One reference was measured in supercritical CO₂, and one is our slope through two measured rates. No barrier of a metal precursor, or on a nitride, was checked. As a rough test of energies, one molecule's ligand exchanges in r²SCAN+rVV10 released this share of a whole cycle's measured heat, which includes the film's condensation: 72% for Al₂O₃. These checks, and any counts of repeated searches, are from calculations in our DFT code, another code. On our DFT code's structures for 81 cases, VASP's barriers and energies differed from that code's by a mean 0.016 eV in r²SCAN+rVV10 (1.4% of their mean size), by 0.009 eV or less in HSE06-D3(BJ) and RPBE (under 1%), and by 0.031 eV in rev-vdW-DF2 (3%). In the 38 quickest of 64 cases that were repeated whole, r²SCAN+rVV10's values differed by a median 0.013 eV (1%). But three of those searches ended with another path or site, and had values up to fourfold, or 1.5 eV, apart. RPBE has no dispersion term, so can put a state that dispersion binds, as it does a large adsorbed molecule, far too high. The methods' agreement is therefore also counted without it."}, {"for": ["α-cristobalite SiO₂(101) with 4.9 single silanols per nm²"], "about": "Plane-wave PAW DFT on slabs in VASP 6.6.1, with no zero-point terms. A learned potential proposed the structures, r²SCAN+rVV10 converged them, and any other method is a single point on those. This sort of step missed our check against measurements. Against 4 measured apparent activation energies, of silanes with silica's OH and of water with Al–CH₃, with zero-point terms added, r²SCAN+rVV10 was off by 0.27 eV on average (31% of their mean size), and too low in 2. On the same structures the error was 0.26 eV (30%) in HSE06-D3(BJ), 0.28 eV (33%) in rev-vdW-DF2, 0.48 eV (56%) in RPBE. Of 5 differences over 0.3 eV between those cases, r²SCAN+rVV10 had the right sign in 3, and was off by 0.45 eV (55%) on average. One reference was measured in supercritical CO₂, and one is our slope through two measured rates. No barrier of a metal precursor, or on a nitride, was checked. As a rough test of energies, one molecule's ligand exchanges in r²SCAN+rVV10 released this share of a whole cycle's measured heat, which includes the film's condensation: 72% for Al₂O₃. These checks, and any counts of repeated searches, are from calculations in our DFT code, another code. On our DFT code's structures for 81 cases, VASP's barriers and energies differed from that code's by a mean 0.016 eV in r²SCAN+rVV10 (1.4% of their mean size), by 0.009 eV or less in HSE06-D3(BJ) and RPBE (under 1%), and by 0.031 eV in rev-vdW-DF2 (3%). In the 38 quickest of 64 cases that were repeated whole, r²SCAN+rVV10's values differed by a median 0.013 eV (1%). But three of those searches ended with another path or site, and had values up to fourfold, or 1.5 eV, apart. RPBE has no dispersion term, so can put a state that dispersion binds, as it does a large adsorbed molecule, far too high. The methods' agreement is therefore also counted without it. A value “on a cluster” is a hybrid's on the slab, corrected to the named method on a cluster that is cut from it, and so isn't independent of that hybrid's."}], "members": [{"member": "hydroxylated α-Al₂O₃(0001), with 15.3 bridging OH per nm²", "r²SCAN+rVV10": -0.76, "HSE06-D3(BJ)": -0.63, "rev-vdW-DF2": -0.68, "RPBE": -0.1}, {"member": "α-cristobalite SiO₂(101) with 4.9 single silanols per nm²", "note": "Its own record lists a doubt. Its largest rise ends at a product far above its lowest.", "r²SCAN+rVV10": -1.08, "CCSD(T) on a cluster": -0.9, "HSE06-D3(BJ)": -0.98, "rev-vdW-DF2": -1.0, "RPBE": -0.58, "ωB97M-V on a cluster": -0.92}], "agreement": {"margin": 0.03, "all methods but RPBE and CCSD(T) on a cluster and ωB97M-V on a cluster": {"on_each_member's_sign": {"agree": 2, "disagree": 0}, "on_each_pair's_order": {"agree": 1, "disagree": 0}}, "all methods": {"on_each_member's_sign": {"agree": 2, "disagree": 0}, "on_each_pair's_order": {"agree": 1, "disagree": 0}}, "HSE06-D3(BJ) against r²SCAN+rVV10": {"on_each_member's_sign": {"agree": 2, "disagree": 0}, "on_each_pair's_order": {"agree": 1, "disagree": 0}, "mean_difference": 0.115, "mean_absolute_difference_as_percent_of_the_mean_size": 12.5, "mean_absolute_difference_in_changes_between_members_as_percent_of_their_mean_size": 9.4}, "rev-vdW-DF2 against r²SCAN+rVV10": {"on_each_member's_sign": {"agree": 2, "disagree": 0}, "on_each_pair's_order": {"agree": 1, "disagree": 0}, "mean_difference": 0.08, "mean_absolute_difference_as_percent_of_the_mean_size": 8.7, "mean_absolute_difference_in_changes_between_members_as_percent_of_their_mean_size": 0.0}, "RPBE against r²SCAN+rVV10": {"on_each_member's_sign": {"agree": 2, "disagree": 0}, "on_each_pair's_order": {"agree": 1, "disagree": 0}, "mean_difference": 0.58, "mean_absolute_difference_as_percent_of_the_mean_size": 63.0, "mean_absolute_difference_in_changes_between_members_as_percent_of_their_mean_size": 50.0}}}, {"quantity": "the reaction energy, in eV", "methods_and_checks": [{"for": ["hydroxylated α-Al₂O₃(0001), with 15.3 bridging OH per nm²"], "about": "Plane-wave PAW DFT on slabs in VASP 6.6.1, with no zero-point terms. A learned potential proposed the structures, r²SCAN+rVV10 converged them, and any other method is a single point on those. This sort of step missed our check against measurements. Against 4 measured apparent activation energies, of silanes with silica's OH and of water with Al–CH₃, with zero-point terms added, r²SCAN+rVV10 was off by 0.27 eV on average (31% of their mean size), and too low in 2. On the same structures the error was 0.26 eV (30%) in HSE06-D3(BJ), 0.28 eV (33%) in rev-vdW-DF2, 0.48 eV (56%) in RPBE. Of 5 differences over 0.3 eV between those cases, r²SCAN+rVV10 had the right sign in 3, and was off by 0.45 eV (55%) on average. One reference was measured in supercritical CO₂, and one is our slope through two measured rates. No barrier of a metal precursor, or on a nitride, was checked. As a rough test of energies, one molecule's ligand exchanges in r²SCAN+rVV10 released this share of a whole cycle's measured heat, which includes the film's condensation: 72% for Al₂O₃. These checks, and any counts of repeated searches, are from calculations in our DFT code, another code. On our DFT code's structures for 81 cases, VASP's barriers and energies differed from that code's by a mean 0.016 eV in r²SCAN+rVV10 (1.4% of their mean size), by 0.009 eV or less in HSE06-D3(BJ) and RPBE (under 1%), and by 0.031 eV in rev-vdW-DF2 (3%). In the 38 quickest of 64 cases that were repeated whole, r²SCAN+rVV10's values differed by a median 0.013 eV (1%). But three of those searches ended with another path or site, and had values up to fourfold, or 1.5 eV, apart. RPBE has no dispersion term, so can put a state that dispersion binds, as it does a large adsorbed molecule, far too high. The methods' agreement is therefore also counted without it."}, {"for": ["α-cristobalite SiO₂(101) with 4.9 single silanols per nm²"], "about": "Plane-wave PAW DFT on slabs in VASP 6.6.1, with no zero-point terms. A learned potential proposed the structures, r²SCAN+rVV10 converged them, and any other method is a single point on those. This sort of step missed our check against measurements. Against 4 measured apparent activation energies, of silanes with silica's OH and of water with Al–CH₃, with zero-point terms added, r²SCAN+rVV10 was off by 0.27 eV on average (31% of their mean size), and too low in 2. On the same structures the error was 0.26 eV (30%) in HSE06-D3(BJ), 0.28 eV (33%) in rev-vdW-DF2, 0.48 eV (56%) in RPBE. Of 5 differences over 0.3 eV between those cases, r²SCAN+rVV10 had the right sign in 3, and was off by 0.45 eV (55%) on average. One reference was measured in supercritical CO₂, and one is our slope through two measured rates. No barrier of a metal precursor, or on a nitride, was checked. As a rough test of energies, one molecule's ligand exchanges in r²SCAN+rVV10 released this share of a whole cycle's measured heat, which includes the film's condensation: 72% for Al₂O₃. These checks, and any counts of repeated searches, are from calculations in our DFT code, another code. On our DFT code's structures for 81 cases, VASP's barriers and energies differed from that code's by a mean 0.016 eV in r²SCAN+rVV10 (1.4% of their mean size), by 0.009 eV or less in HSE06-D3(BJ) and RPBE (under 1%), and by 0.031 eV in rev-vdW-DF2 (3%). In the 38 quickest of 64 cases that were repeated whole, r²SCAN+rVV10's values differed by a median 0.013 eV (1%). But three of those searches ended with another path or site, and had values up to fourfold, or 1.5 eV, apart. RPBE has no dispersion term, so can put a state that dispersion binds, as it does a large adsorbed molecule, far too high. The methods' agreement is therefore also counted without it. A value “on a cluster” is a hybrid's on the slab, corrected to the named method on a cluster that is cut from it, and so isn't independent of that hybrid's."}], "members": [{"member": "hydroxylated α-Al₂O₃(0001), with 15.3 bridging OH per nm²", "r²SCAN+rVV10": -0.04, "HSE06-D3(BJ)": -0.04, "rev-vdW-DF2": -0.03, "RPBE": -0.2}, {"member": "α-cristobalite SiO₂(101) with 4.9 single silanols per nm²", "note": "Its own record lists a doubt. Its largest rise ends at a product far above its lowest.", "r²SCAN+rVV10": -0.03, "HSE06-D3(BJ)": 0.0, "rev-vdW-DF2": 0.0, "RPBE": -0.08}], "agreement": {"margin": 0.03, "all methods but RPBE": {"on_each_member's_sign": {"agree": 0, "disagree": 0, "too_close_to_tell": 2}, "on_each_pair's_order": {"agree": 0, "disagree": 0, "too_close_to_tell": 1}}, "all methods": {"on_each_member's_sign": {"agree": 0, "disagree": 0, "too_close_to_tell": 2}, "on_each_pair's_order": {"agree": 0, "disagree": 0, "too_close_to_tell": 1}}, "HSE06-D3(BJ) against r²SCAN+rVV10": {"on_each_member's_sign": {"agree": 1, "disagree": 0, "too_close_to_tell": 1}, "on_each_pair's_order": {"agree": 0, "disagree": 0, "too_close_to_tell": 1}, "mean_difference": 0.015, "mean_absolute_difference_as_percent_of_the_mean_size": 42.9, "mean_absolute_difference_in_changes_between_members_as_percent_of_their_mean_size": null}, "rev-vdW-DF2 against r²SCAN+rVV10": {"on_each_member's_sign": {"agree": 0, "disagree": 0, "too_close_to_tell": 2}, "on_each_pair's_order": {"agree": 0, "disagree": 0, "too_close_to_tell": 1}, "mean_difference": 0.02, "mean_absolute_difference_as_percent_of_the_mean_size": 57.1, "mean_absolute_difference_in_changes_between_members_as_percent_of_their_mean_size": null}, "RPBE against r²SCAN+rVV10": {"on_each_member's_sign": {"agree": 1, "disagree": 0, "too_close_to_tell": 1}, "on_each_pair's_order": {"agree": 0, "disagree": 0, "too_close_to_tell": 1}, "mean_difference": -0.105, "mean_absolute_difference_as_percent_of_the_mean_size": 300.0, "mean_absolute_difference_in_changes_between_members_as_percent_of_their_mean_size": null}}}]}